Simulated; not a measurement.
{"formula": "Ti6ZnAs2", "space_group": "P-62m", "property": "plasma frequency and Fermi velocity", "method": {"name": "r²SCAN", "program": "The DFT code and BoltzTraP2 26.3.1", "known_error": "In our tests on 28 metals, its plasma frequencies missed the measured ones by 13% in the median and were mostly too high, most of all in the magnets Fe and FeSn, at 1.7 and 2.6 times the measured."}, "notes": ["BoltzTraP2 interpolated the bands from 140 irreducible k-points. The sums over the Fermi surface are at 300 K, without spin–orbit coupling. The plasma frequency is Drude's, unscreened. All electrons are taken to have one mean free path λ, which isn't calculated. Correlations that make electrons heavier are left out."], "values": {"plasma_frequency_eV": 2.66, "rms_fermi_velocity_1e5_m_per_s": 2.42, "resistivity_times_mean_free_path_1e-16_ohm_m2": 18.0, "lowest_plasma_frequency_eV": 1.76, "highest_plasma_frequency_eV": 3.87, "resistivity_times_mean_free_path_along_best_axis_1e-16_ohm_m2": 8.46, "resistivity_times_mean_free_path_along_worst_axis_1e-16_ohm_m2": 41.5}, "structure": {"cell": {"a": 6.883, "c": 3.519}, "sites": [["Ti", "3f", 0.411, 0, 0], ["Ti", "3g", 0.7453, 0, 0.5], ["Zn", "1a", 0, 0, 0], ["As", "2d", "1/3", "2/3", 0.5]], "relaxed_in": "r²SCAN", "starting_structure": "a calculated one from the Alexandria database"}, "ground_state": {"method": "r²SCAN", "program": "dft", "energy_above_hull_meV_per_atom": 39, "magnetic_order": "none"}, "notes_on_the_results": {"notes": ["The plasma frequency is 1.76 eV in the ab plane and 3.87 along c, with a root mean square of 2.66. On their own k-mesh, these sums have 0.74 states per eV and atom at the Fermi level.", "The resistivity times λ is 41.5 × 10⁻¹⁶ Ω m² in the ab plane and 8.46 along c, with a harmonic mean of 18.0."]}, "run_times": {"this_property": ["r²SCAN single point with band energies, 2 runs (9 atoms, 396 k-points): 21 s (bands at 56 k-points) and 28 s (bands at 140 k-points) on 4 vCPUs (AMD EPYC).", "r²SCAN single point with band energies (9 atoms, 396 k-points, bands at 320 k-points): 15 s on 16 vCPUs (AMD EPYC).", "BoltzTraP2, band interpolation and Boltzmann transport, 2 runs (9 atoms, 8 bands): 3 s (56 irreducible k-points) and 3 s (140 irreducible k-points) on 4 vCPUs (AMD EPYC).", "Together these used 7.7 vCPU-minutes."]}}